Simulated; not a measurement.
{"formula": "InAlBi2", "space_group": "I-42d", "property": "electron–phonon coupling and superconductivity", "method": {"name": "An attempt at harmonic phonons and their coupling to the electrons by linear response in r²SCAN, without spin–orbit coupling", "program": "dft", "known_error": "In our tests, several metals that have been made had an imaginary phonon in PBEsol, and of the 48 that didn't, three had one in r²SCAN."}, "notes": ["The second relaxation and the linear response have no dispersion forces."], "caution": "The crystal's structure or ground state is in some doubt; see the notes after the results.", "structure": {"cell": {"a": 6.528, "c": 13.021}, "sites": [["In", "4a", 0, 0, 0], ["Al", "4b", 0, 0, 0.5], ["Bi", "8d", 0.2706, 0.25, 0.125]], "relaxed_in": "r²SCAN+rVV10", "starting_structure": "a calculated one from the Alexandria database"}, "values": {"electron_phonon_coupling_lambda": null, "superconducting_temperature_K": null}, "ground_state": {"method": "r²SCAN+rVV10", "program": "dft", "energy_above_hull_meV_per_atom": 13, "magnetic_order": "none"}, "notes_on_the_results": {"notes": ["No value is given. Its phonons are real at the calculated wavevectors but come out imaginary between them, as they do in a crystal that is nearly unstable, or on a mesh that is too coarse. One such is 1.2i meV, at q = (0.17, 0, 0) in the reciprocal axes of the cell that is given, which may be a real instability or the interpolation's fault. There were 2 runs, in which the phonons' mesh, the k-points and the Fermi surface's mesh stood for supercells of the following widths. At 13, 39 and 105 Å, some phonons came out imaginary between the calculated wavevectors. At 19, 37 and 111 Å, the run couldn't be completed. For the linear response, the crystal was first relaxed again in r²SCAN, where its volume is 1.6% larger. Spin–orbit coupling is left out, which may matter with Bi.", "The remaining notes are on the crystal's structure and ground state.", "The ground state's bands, in r²SCAN+rVV10, touch or overlap only slightly, and that functional can close a real gap."]}, "run_times": {"this_property": ["r²SCAN single point (8 atoms, 32 k-points): 6 s on 4 vCPUs (AMD EPYC).", "r²SCAN relaxation (8 atoms, 147 k-points, 5 steps): 24 s on 4 vCPUs (Intel Xeon).", "r²SCAN relaxation (8 atoms, 392 k-points, 2 steps): 11 s on 16 vCPUs (Intel Xeon).", "r²SCAN DFPT electron–phonon coupling with its ground state, Boltzmann resistivity and Eliashberg equations, stopped early after an imaginary phonon (8 atoms, 243 k-points, 9-point q-mesh): 55 min on 60 vCPUs (Intel Xeon).", "r²SCAN DFPT electron–phonon coupling with its ground state, Boltzmann resistivity and Eliashberg equations, stopped by an error (8 atoms, 128 k-points, 16-point q-mesh): 29 min on 60 vCPUs (AMD EPYC).", "Together these used 84 vCPU-hours."]}}